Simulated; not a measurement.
{"title": "Co-reactant's ligand exchange, on α-cristobalite SiO₂(101) with 4.9 single silanols per nm²: first V(NEtMe)₄ binds at O–H and loses NEtMe as HNEtMe; and in this step H₂O replaces the grafted group's NEtMe with OH, releasing HNEtMe", "sort": "co-reactant's ligand exchange", "process": "Steps of this sort occur in a co-reactant's half-cycle of atomic layer deposition. These molecules and this surface are one of many combinations that were calculated for comparison, and need not be a working process.", "equation": "O–V(NEtMe)₃* + H₂O → O–V(NEtMe)₂(OH)* + HNEtMe", "notation": "A star marks what is bound to the surface. The atoms before a grafted atom count the surface's hydrogens that its ligands have taken, and it may be bonded to more. NEtMe is ethylmethylamido.", "surface": "α-cristobalite SiO₂(101) with 4.9 single silanols per nm², carrying the product of O–H* + V(NEtMe)₄ → O–V(NEtMe)₃* + HNEtMe. Its V atom is bonded to one O of the face's own", "molecules": ["V(NEtMe)₄, tetrakis(ethylmethylamido)vanadium", "H₂O, water", "HNEtMe, ethylmethylamine"], "series": [{"series": "on α-cristobalite SiO₂(101) with 4.9 single silanols per nm²: first M(NEtMe)₄ binds at O–H and loses NEtMe as HNEtMe; and in this step H₂O replaces the grafted group's NEtMe with OH, releasing HNEtMe", "what_changes": "the central atom M", "here": "V"}, {"series": "on α-cristobalite SiO₂(101) with 4.9 single silanols per nm²: first VL₄ binds at O–H and loses L as HL; and in this step H₂O replaces the grafted group's L with OH, releasing HL", "what_changes": "the ligand L", "here": "NEtMe"}], "method": {"slab": "The slab was cut from the bulk crystal, with two sheets of tetrahedra. Its lowest layers are held at the bulk's places, and their cut bonds are capped with H. Its top was annealed with the learned potential PET-MAD-S 1.6, and r²SCAN+rVV10 then chose among several forms. The cell has r²SCAN+rVV10's own lattice constants. For this record DFT relaxed all but the 40 held atoms of the slab's 148 (VSi₃₂C₉H₃₉N₃O₆₄), in a periodic cell of 12.86 by 12.86 Å at 99° (1.63 nm²) that is 27.5 Å high.", "dft": "Plane-wave PAW DFT in our DFT code, with a cutoff of 540 eV (around which the plane waves fade out), the Γ point alone, Gaussian smearing of 0.01 eV and a dipole correction. Each gas is one molecule in a box, at the same cutoff. Structures were converged on r²SCAN+rVV10's own forces, to 0.03 eV/Å unless a doubt says otherwise, by our optimiser, in which a learned potential only chooses the next point. Each energy is then a single point with a search for lower electronic states, magnetic ones included. The values in HSE06-D3(BJ), rev-vdW-DF2, RPBE and ωB97M-V are such single points on r²SCAN+rVV10's structures, and not those methods' own minima or saddles. RPBE has no dispersion term, so can put a state that dispersion binds, as it does a large adsorbed molecule, far too high.", "search": "Paths were searched with the potential PET-MAD (PET-MAD-S 1.6, learned from r²SCAN without spin), with D3(BJ) added. From 8 choices of reacting atoms it relaxed 276 poses with the bonds half made, tried to climb from 36 of them to saddles, and drove the bonds from 20 other starts, and found 46 paths, repeats included. The choices were of these sorts: at the grafted V, with the molecule's hydrogen going straight to the NEtMe; at the grafted V, with the molecule's proton passed on by an OH bonded to one Si. A second learned potential made 170 further searches for saddles and relaxed 200 poses of the adsorbed gas. 4 of the lowest paths were then tried in DFT. The record gives one that runs downhill from the gas if there is one, and otherwise the lowest, preferring those without side reactions. A lower path, or another reaction altogether, may exist. Any barrier between the gas and the path's start wasn't searched for in DFT.", "clusters": "A value “on a cluster” is the slab's in ωB97M-V, plus the named method's less ωB97M-V's on C3H19N3O3SiV, which is cut from each structure around the reacting atoms, with H on its 8 cut bonds. A gas is its own cluster. Those runs are our DFT code's, all-electron and scalar-relativistic, with the functionals in x2c-TZVPPall with added diffuse functions, and with no counterpoise correction. CCSD(T) is on restricted Hartree–Fock orbitals, with a frozen core and frozen natural orbitals, in x2c-TZVPPall, and MP2 adds the step to x2c-QZVPPall with diffuse functions, without extrapolating. Whatever the cluster leaves out, such as most of a molecule's binding by dispersion, stays the hybrid's. As a test of the cut, the change from r²SCAN+rVV10 to ωB97M-V in the reaction energy differs by 0.09 eV between cluster and slab, or 57% of that value.", "zero_point_terms": "They are harmonic, from the vibrations of 18 atoms at and around the reacting bonds, with all the others held. Each is for r²SCAN+rVV10's own states, and needn't suit a method whose value is between others. None is given for a value whose free molecule isn't wholly among those atoms.", "warnings": "The optimiser's points go through the program's interface for dynamics, which can warn of a trajectory's energy whenever the search jumps to an unrelated structure. A real change of electronic state at a given structure shows against its single point, and is then listed as a doubt."}, "known_errors": ["This sort of step missed our check against measurements. Against 4 measured apparent activation energies, of silanes with silica's OH and of water with Al–CH₃, with zero-point terms added, r²SCAN+rVV10 was off by 0.27 eV on average (31% of their mean size), and too low in 2. On the same structures the error was 0.26 eV (30%) in HSE06-D3(BJ), 0.28 eV (33%) in rev-vdW-DF2, 0.48 eV (56%) in RPBE. Of 5 differences over 0.3 eV between those cases, r²SCAN+rVV10 had the right sign in 3, and was off by 0.45 eV (55%) on average. One reference was measured in supercritical CO₂, and one is our slope through two measured rates. No barrier of a metal precursor, or on a nitride, was checked. As a rough test of energies, one molecule's ligand exchanges in r²SCAN+rVV10 released this share of a whole cycle's measured heat, which includes the film's condensation: 72% for Al₂O₃.", "In 97 random steps of this kind, searched with one potential, a second search with twice the tries found a path more than 0.1 eV lower, or one with no barrier, in 16, where barriers averaged 0.9 eV. Three slower ones hadn't ended, and neither search can find a mechanism that wasn't among its routes.", "On our structures, mostly of non-metals, VASP's single points repeated 133 of r²SCAN+rVV10's barriers to 0.008 eV on average (1% of their mean size), and 159 reaction energies to 0.012 eV (1%). A finer k-mesh moved such values by under 0.01 eV on average (under 1%), and by 0.17 eV at most.", "Energies are electronic ones, extrapolated to no smearing, with no zero-point, thermal or entropy terms and no spin–orbit coupling. They hold for this slab and coverage, and the slab's size wasn't varied for this case."], "doubts": ["Some of these results are doubtful; see the notes after them."], "reacting_bonds": {"site_and_mechanism": "at the grafted V, with the molecule's proton passed on by an OH bonded to one Si", "bonds_to_form": ["V112–O149", "H150–O105", "H109–N115"], "bonds_to_break": ["O149–H150", "O105–H109"], "bonds_free_to_break_or_stay": ["V112–N115"]}, "outcome": "No saddle was found, and the barrier is unknown. The path ran downhill, but from a shallow minimum 0.46 eV above the adsorbed complex, and the way there wasn't calculated. So from that complex this path needs at least that much.", "values": [{"quantity": "barrier", "definition": "No saddle was found, in r²SCAN+rVV10. The other methods didn't test that.", "eV": null}, {"quantity": "adsorption energy", "definition": "The energy of the adsorbed complex less that of the reactants apart. It's negative where the gas binds, before it reacts. Only places near the reacting sites were searched.", "eV": {"r²SCAN+rVV10": -0.68, "CCSD(T) on a cluster": -0.59, "HSE06-D3(BJ)": -0.65, "rev-vdW-DF2": -0.59, "RPBE": -0.22, "ωB97M-V": -0.59}, "agreement": "The slab's 4 methods with dispersion agree on the sign, and span 0.09 eV, or 13% of r²SCAN+rVV10's value. RPBE, without dispersion, has the same sign as r²SCAN+rVV10.", "zero_point_term_to_add_eV": {"r²SCAN+rVV10": 0.13}}, {"quantity": "reaction energy", "definition": "The energy of the products apart less that of the reactants apart. It's negative where the step releases energy. The surface after was relaxed from this path's end, and may not be in its lowest form.", "eV": {"r²SCAN+rVV10": -0.15, "CCSD(T) on a cluster": 0.01, "HSE06-D3(BJ)": -0.12, "rev-vdW-DF2": -0.09, "RPBE": -0.54, "ωB97M-V": -0.12}, "agreement": "The slab's 4 methods with dispersion agree on the sign, and span 0.06 eV, or 40% of r²SCAN+rVV10's value. RPBE, without dispersion, has the same sign as r²SCAN+rVV10."}, {"quantity": "reaction energy to the lowest product found", "definition": "The same equation's energy, to the lowest product of a separate search over sites and conformers, which a learned potential proposed and DFT relaxed. No path to that product was calculated. This case's series take this value. Its route or site, before it relaxed: at the grafted V, with the molecule's proton passed on by an OH bonded to one Si. In it O105 is bonded to H150 and Si82; V112 is bonded to O98, N127, N139 and O149; O149 is bonded to H151 and V112; H150 is bonded to O105.", "eV": {"r²SCAN+rVV10": -0.39, "HSE06-D3(BJ)": -0.39, "rev-vdW-DF2": -0.35, "RPBE": -0.95, "ωB97M-V": -0.39}, "agreement": "The slab's 4 methods with dispersion agree on the sign, and span 0.04 eV, or 10% of r²SCAN+rVV10's value. RPBE, without dispersion, has the same sign as r²SCAN+rVV10."}, {"quantity": "reaction energy before anything leaves", "definition": "The energy of the path's end less that of the reactants apart.", "eV": {"r²SCAN+rVV10": -0.85, "CCSD(T) on a cluster": -0.79, "HSE06-D3(BJ)": -0.67, "rev-vdW-DF2": -0.67, "RPBE": -0.01, "ωB97M-V": -0.76}, "agreement": "The slab's 4 methods with dispersion agree on the sign, and span 0.18 eV, or 21% of r²SCAN+rVV10's value.", "zero_point_term_to_add_eV": {"r²SCAN+rVV10": 0.19}}, {"quantity": "desorption energy of what leaves", "definition": "The energy of the products apart less that of the path's end. It includes the surface's relaxation afterwards, and no barrier to it was searched for.", "eV": {"r²SCAN+rVV10": 0.7, "CCSD(T) on a cluster": 0.8, "HSE06-D3(BJ)": 0.54, "rev-vdW-DF2": 0.58, "RPBE": -0.52, "ωB97M-V": 0.64}, "agreement": "The slab's 4 methods with dispersion agree on the sign, and span 0.16 eV, or 23% of r²SCAN+rVV10's value. RPBE, without dispersion, has the opposite sign to r²SCAN+rVV10."}], "notes": ["DFT's first path began at -0.22 eV from the reactants apart in r²SCAN+rVV10, had no saddle, and left the barrier unknown. It then tried the proposed paths that have saddles. That gave a path whose saddles and end reach -0.83 eV, and whose last energy, with any further reactions, is -0.20 eV. It was less sound or not clearly better, so this record gives the first. The first's last energy is -0.15 eV."], "states": {"about": "All of these are r²SCAN+rVV10's, unless a key names another method. An atom's number is its place in the cell, and a bonded neighbour is any atom within about 1.3 times the sum of the covalent radii, which at a saddle can be a mere contact. Energies count from the surface before the step, with any arriving gas far away. Stiff vibrations are the harmonic ones above 1300 cm⁻¹, of the atoms around the reacting bonds alone. Atoms' moments are Hirshfeld's. A slab's gap and edges are those of the whole thin slab at its k-points, surface states and underside included, so they aren't the material's own. Where a molecule has no bound empty level, its LUMO is a state of its box. The dipole is the whole cell's, and is positive where its positive end is on top.", "in_order": [{"state": "the surface before the step", "is": "a minimum", "lengths_Å": {"H109–N115": 1.73, "O105–H109": 1.0, "V112–N115": 1.91}, "bonded_neighbours_Å": {"O105": "H109 1.00, Si82 1.61", "H109": "O105 1.00", "V112": "O98 1.83, N139 1.83, N127 1.84, N115 1.91", "N115": "C114 1.46, C116 1.46, V112 1.91"}, "bader_charges_e": {"O105": -1.51, "H109": 0.64, "V112": 1.95, "N115": -1.19}, "moments_muB": {"cell": 1.0, "V112": 1.03}, "gap_eV": {"r²SCAN+rVV10": 2.1, "HSE06-D3(BJ)": 3.92}, "band_edges_from_the_vacuum_eV": {"r²SCAN+rVV10": {"highest_filled": -4.32, "lowest_empty": -2.22}, "HSE06-D3(BJ)": {"highest_filled": -5.7, "lowest_empty": -1.77}}, "dipole_e_Å": 0.54}, {"state": "the arriving gas", "is": "a molecule of H₂O", "lengths_Å": {"O149–H150": 0.96}, "stiff_vibrations_per_cm": [1642, 3811, 3913], "bonded_neighbours_Å": {"O149": "H150 0.96, H151 0.96", "H150": "O149 0.96"}, "bader_charges_e": {"O149": -1.13, "H150": 0.57}, "homo_lumo_gap_eV": {"r²SCAN+rVV10": 7.22, "HSE06-D3(BJ)": 7.97}}, {"state": "the adsorbed complex", "is": "a minimum off the path, the lowest that was found with the gas whole, which may lie at another site", "energy_eV": -0.68, "lengths_Å": {"O149–H150": 0.98, "O149–H103": 1.62, "H150–O105": 1.77}, "bonded_neighbours_Å": {"H103": "O100 1.00", "O105": "H109 1.01, Si82 1.61", "O149": "H151 0.97, H150 0.98", "H150": "O149 0.98"}, "bader_charges_e": {"H103": 0.66, "O105": -1.51, "O149": -1.24, "H150": 0.63, "sum over the atoms from the gas": 0.0}, "moments_muB": {"cell": 1.0, "V112": 1.03}, "gap_eV": {"r²SCAN+rVV10": 2.07, "HSE06-D3(BJ)": 3.91}, "dipole_e_Å": 0.54}, {"state": "the path's start", "is": "a minimum", "energy_eV": -0.22, "lengths_Å": {"V112–O149": 2.35, "H150–O105": 1.72, "H109–N115": 2.53, "O149–H150": 0.98, "O105–H109": 0.96, "V112–N115": 1.89}}, {"state": "the path's end", "is": "a minimum", "energy_eV": -0.85, "lengths_Å": {"V112–O149": 2.06, "H150–O105": 1.03, "H109–N115": 1.03, "O149–H150": 1.47, "O105–H109": 1.85, "V112–N115": 2.14}, "bonded_neighbours_Å": {"O105": "H150 1.03, Si82 1.60", "H109": "N115 1.03", "V112": "O98 1.85, O149 2.06, N139 1.86, N127 1.88, N115 2.14", "N115": "H109 1.03, C116 1.48, C114 1.48, V112 2.14", "O149": "H151 0.97, V112 2.06", "H150": "O105 1.03"}, "bader_charges_e": {"O105": -1.52, "H109": 0.45, "V112": 2.0, "N115": -1.12, "O149": -1.25, "H150": 0.64}, "moments_muB": {"cell": 1.0, "V112": 1.12}, "gap_eV": {"r²SCAN+rVV10": 1.52, "HSE06-D3(BJ)": 3.42}, "dipole_e_Å": 0.86}, {"state": "the surface after the step", "is": "a minimum", "lengths_Å": {"V112–O149": 1.9, "H150–O105": 0.99, "O149–H150": 1.67}, "stiff_vibrations_per_cm": [3233, 3575], "bonded_neighbours_Å": {"O105": "H150 0.99, Si82 1.60", "V112": "N139 1.82, N127 1.82, O98 1.82, O149 1.90", "O149": "H151 0.98, V112 1.90", "H150": "O105 0.99"}, "bader_charges_e": {"O105": -1.5, "V112": 1.99, "O149": -1.22, "H150": 0.65}, "moments_muB": {"cell": 1.0, "V112": 1.02}, "gap_eV": {"r²SCAN+rVV10": 1.56, "HSE06-D3(BJ)": 3.48}, "band_edges_from_the_vacuum_eV": {"r²SCAN+rVV10": {"highest_filled": -4.33, "lowest_empty": -2.78}, "HSE06-D3(BJ)": {"highest_filled": -5.78, "lowest_empty": -2.3}}, "dipole_e_Å": 0.48}, {"state": "the leaving gas", "is": "a molecule of C₃H₉N", "lengths_Å": {"H109–N115": 1.01}, "bonded_neighbours_Å": {"H109": "N115 1.01", "N115": "H109 1.01, C116 1.45, C114 1.45"}, "bader_charges_e": {"H109": 0.33, "N115": -1.03}, "homo_lumo_gap_eV": {"r²SCAN+rVV10": 5.15, "HSE06-D3(BJ)": 5.6}}]}, "structures": {"about": "Positions in Å of the reacting groups and the atoms that hold them, with the vacuum along +z. The slab is periodic in its plane, so two bonded atoms may be printed a cell apart. The minima and saddles are r²SCAN+rVV10's.", "the path's start": "Si82 3.44 2.79 12.77; O98 3.35 -1.54 14.02; O105 3.23 2.17 14.26; H109 3.98 1.82 14.76; V112 2.98 -1.32 15.88; C113 2.69 2.48 17.51; C114 2.76 0.97 17.69; N115 3.58 0.26 16.72; C116 5.01 0.50 16.88; H117 3.68 2.94 17.58; H118 2.26 2.75 16.55; H119 2.08 2.92 18.30; H120 1.74 0.56 17.63; H121 3.13 0.74 18.70; H122 5.58 -0.06 16.14; H123 5.27 1.56 16.76; H124 5.36 0.20 17.88; N127 4.17 -2.52 16.65; N139 1.42 -2.18 16.49; O149 1.48 0.23 14.94; H150 2.14 0.92 14.72; H151 1.33 -0.22 14.09", "the path's end": "Si82 3.44 2.86 12.82; O98 3.36 -1.70 14.02; O105 3.28 2.28 14.31; H109 3.73 1.26 15.79; V112 2.91 -1.15 15.73; C113 3.30 2.60 18.01; C114 2.97 1.16 17.67; N115 3.81 0.60 16.58; C116 5.25 0.53 16.90; H117 4.30 2.71 18.44; H118 3.25 3.23 17.12; H119 2.58 2.98 18.74; H120 1.93 1.08 17.34; H121 3.09 0.51 18.54; H122 5.77 0.05 16.07; H123 5.66 1.54 17.04; H124 5.40 -0.05 17.80; N127 4.06 -2.30 16.66; N139 1.35 -1.92 16.41; O149 1.81 0.32 14.79; H150 2.61 1.50 14.43; H151 1.66 -0.09 13.93"}, "notes_on_the_results": {"doubts": ["Another proposed path, which might be lower, came to nothing in DFT. Its hardest step came after the ligand was freed."]}, "run_times": ["search for the lowest product with the learned potential PET-MAD and D3(BJ), 2 runs (151 to 161 atoms): 671 to 888 s each on 16 vCPUs (AMD EPYC, Intel Xeon).", "first guesses at the step's saddles with the learned potential PET-MAD and D3(BJ), 2 runs (151 to 161 atoms): 520 to 1,065 s each on 16 vCPUs (AMD EPYC, Intel Xeon).", "relaxations with a learned potential, and not DFT, 3 runs (138 to 151 atoms): 32 to 75 s each on one shared H100.", "checks of the proposed structures with the learned potential PET-MAD and D3(BJ), 3 runs (151 to 161 atoms): 119 to 655 s each on 8 vCPUs (AMD EPYC, Intel Xeon).", "r²SCAN+rVV10 relaxation in our DFT code, with the learned potential PET-MAD choosing the steps, 18 runs (112 to 151 atoms): 40 to 860 s each on 16 vCPUs (AMD EPYC, Intel Xeon).", "r²SCAN+rVV10 single point in our DFT code, with a search for lower electronic states, 22 runs (112 to 151 atoms): 43 to 988 s each on 16 vCPUs (AMD EPYC, AMD EPYC 9755, Intel Xeon, Intel Xeon 6975P-C).", "r²SCAN+rVV10 relaxation of a molecule in our DFT code, with the learned potential PET-MAD choosing the steps (49 atoms): 695 s on 16 vCPUs (Intel Xeon).", "r²SCAN+rVV10 single point of a molecule in our DFT code, with a search for lower electronic states (49 atoms): 124 s on 16 vCPUs (Intel Xeon).", "search for the step's paths with the learned potential PET-MAD and D3(BJ) (151 atoms): 9,746 s on 16 vCPUs (AMD EPYC).", "searches for saddles and their ends with a learned potential, and not DFT, 3 runs (151 atoms): 38 to 397 s each on one shared H100.", "turning groups about their bonds, with no energies: 3 s on 4 vCPUs (AMD EPYC).", "r²SCAN+rVV10 relaxation of a molecule in our DFT code, with the learned potential PET-MAD choosing the steps, 4 runs (3 to 13 atoms): 12 to 32 s each on 8 vCPUs (AMD EPYC, Intel Xeon).", "r²SCAN+rVV10 single point of a molecule in our DFT code, with a search for lower electronic states, 4 runs (3 to 13 atoms): 15 to 40 s each on 8 vCPUs (AMD EPYC, Intel Xeon).", "r²SCAN+rVV10 search for saddles and their ends in our DFT code, with the learned potential PET-MAD choosing the steps, 2 runs (151 atoms): 2,546 to 11,308 s each on 16 vCPUs (AMD EPYC).", "rev-vdW-DF2 single point in our DFT code, with a search for lower electronic states, 2 runs (138 to 148 atoms): 113 to 130 s each on 16 vCPUs (AMD EPYC, Intel Xeon 6975P-C).", "RPBE single point in our DFT code, with a search for lower electronic states, 2 runs (138 to 148 atoms): 67 to 90 s each on 16 vCPUs (AMD EPYC, AMD EPYC 9755).", "HSE06-D3(BJ) single point in our DFT code, with a search for lower electronic states, 2 runs (138 to 148 atoms): 18 to 19 s each on one H100.", "ωB97M-V single point in our DFT code, with a search for lower electronic states, 2 runs (138 to 148 atoms): 49 to 51 s each on one H100.", "rev-vdW-DF2 single point of a molecule in our DFT code, with a search for lower electronic states, 2 runs (3 to 13 atoms): 11 to 35 s each on 8 vCPUs (AMD EPYC, Intel Xeon).", "RPBE single point of a molecule in our DFT code, with a search for lower electronic states, 2 runs (3 to 13 atoms): 6 to 21 s each on 8 vCPUs (AMD EPYC, Intel Xeon).", "HSE06-D3(BJ) single point of a molecule in our DFT code, with a search for lower electronic states, 2 runs (3 to 13 atoms): 12 to 49 s each on 8 vCPUs (AMD EPYC, Intel Xeon).", "ωB97M-V single point of a molecule in our DFT code, with a search for lower electronic states, 2 runs (3 to 13 atoms): 34 to 121 s each on 8 vCPUs (AMD EPYC, Intel Xeon).", "rev-vdW-DF2 single points on 3 structures in our DFT code, with a search for lower electronic states, 2 runs (151 atoms): 283 to 422 s each on 16 vCPUs (AMD EPYC, Intel Xeon 6975P-C).", "RPBE single points on 3 structures in our DFT code, with a search for lower electronic states, 2 runs (151 atoms): 477 to 483 s each on 16 vCPUs (Intel Xeon, Intel Xeon 6975P-C).", "HSE06-D3(BJ) single points on 3 structures in our DFT code, with a search for lower electronic states, 2 runs (151 atoms): 53 to 56 s each on one H100.", "ωB97M-V single points on 3 structures in our DFT code, with a search for lower electronic states, 2 runs (151 atoms): 149 to 160 s each on one H100.", "r²SCAN+rVV10 force constants by finite differences in our DFT code, 6 runs (138 to 151 atoms): 1,646 to 4,293 s each on 16 vCPUs (AMD EPYC, Intel Xeon, Intel Xeon 6975P-C, Intel Xeon Platinum 8488C).", "r²SCAN+rVV10 force constants by finite differences in our DFT code, 2 runs (3 to 13 atoms): 35 to 338 s each on 8 vCPUs (AMD EPYC, Intel Xeon).", "single points of a molecule or a capped cluster in HSE06-D3(BJ), ωB97M-V, r²SCAN+rVV10, in a triple-zeta basis, in our DFT code, 6 runs (3 to 30 atoms): 4 to 210 s each on 8 vCPUs (AMD EPYC, AMD EPYC 9755, Intel Xeon).", "CCSD(T) of a molecule or a capped cluster in a triple-zeta basis, with MP2 in a quadruple-zeta one, in our DFT code, 3 runs (27 to 30 atoms): 975 to 3,041 s each on 32 vCPUs (AMD EPYC, Intel Xeon).", "CCSD(T) of a molecule or a capped cluster in a triple-zeta basis, with MP2 in a quadruple-zeta one, in our DFT code, 2 runs (3 to 13 atoms): 4 to 31 s each on 8 vCPUs (AMD EPYC).", "CCSD(T) of a molecule or a capped cluster in a triple-zeta basis, with MP2 in a quadruple-zeta one, in our DFT code (17 atoms): 302 s on 16 vCPUs (AMD EPYC)."]}